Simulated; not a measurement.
{"formula": "AgSeO4", "space_group": "P-1", "property": "refractive index and optical absorption", "method": {"name": "r²SCAN by independent particles, moved to HSE06's gap, without excitons, local fields, phonons or spin–orbit coupling", "program": "dft", "known_error": "We have no test on magnets, and in our tests on 54 other crystals with direct gaps over 1.2 eV, it missed the refractive index measured below the gap by 3% on average."}, "notes": ["The onsets share the error of HSE06's gap. We have no test on such magnets, and in our tests on 44 magnetic insulators of 3d metals HSE06 missed the measured gap by 0.7 eV on average.", "The remaining notes are on the crystal's structure and ground state.", "r²SCAN can choose the wrong magnetic order, or give one to a crystal that really has none."], "caution": "Some of these results are doubtful; see the notes after them.", "structure": {"cell": {"a": 4.879, "b": 4.984, "c": 8.194, "alpha": 74.89, "beta": 84.92, "gamma": 72.32}, "sites": [["Ag", "1a", 0, 0, 0], ["Ag", "1f", 0.5, 0, 0.5], ["Se", "2i", 0.0767, 0.6049, 0.7375], ["O", "2i", 0.1058, 0.2561, 0.7619], ["O", "2i", 0.2216, 0.6353, 0.9046], ["O", "2i", 0.2624, 0.1909, 0.2704], ["O", "2i", 0.2524, 0.6929, 0.5603]], "relaxed_in": "r²SCAN", "starting_structure": "a calculated one from the Open Quantum Materials Database"}, "values": {"refractive_index_at_long_wavelengths": 2.19, "electronic_permittivity": 4.79, "refractive_index_at_589_nm": 3.48, "refractive_index_at_589_nm_by_polarisation": {"at 52° from b": 2.0, "at 38° from c": 2.16, "at 43° from b": 5.25}, "birefringence_at_long_wavelengths": 0.748, "birefringence_at_589_nm": 3.25, "abbe_number": null, "onset_of_direct_absorption_at_1_per_μm_eV": 2.11, "onset_above_band_gap_eV": 0.03, "onset_of_direct_absorption_at_10_per_μm_eV": 2.15, "direct_absorption_at_589_nm_per_μm": 0, "efficiency_of_an_ideal_solar_cell_0.5_μm_thick_by_direct_absorption_percent": 17.9}, "ground_state": {"method": "r²SCAN", "program": "dft", "energy_above_hull_meV_per_atom": 28, "magnetic_order": "antiferromagnetic"}, "notes_on_the_results": {"notes": ["Every transition is moved up by 1.39 eV, which makes the least direct gap 2.11 eV, as in HSE06. The band gap in HSE06 is 2.08 eV, and without phonons nothing is absorbed between the two.", "The transition across r²SCAN's least direct gap is weak: its Kane energy 2|p|²/m is 0.06 eV, as a mean over polarisations. No transition at that point up to 3.0 eV higher has a mean Kane energy of 1 eV. But absorption is strong just above that gap, so the transition across the least direct gap doesn't describe the edge.", "Some polarisation reaches 1 per μm at 2.11 eV, and at 3.16 eV all of them do, a spread of 1.05 eV. The first polarisation lies at 41° from b and the last at 55° from c, 83° apart. In between, the strongest absorption falls back to 0.00 per μm, at 2.90 eV.", "Up to 9 eV, the mean ε₂, smoothed by 0.1 eV, has peaks of 8.8 at 2.3 eV and 3.2 at 3.8 eV.", "The mean index doesn't rise from 656 nm to 486, where it is 2.69 and 2.31, so it has no Abbe number.", "Sunlight (AM1.5G) offers 12.9 mA/cm² above the band gap of 2.08 eV, of which a film 500 nm thick on a mirror, with no reflection at its front, absorbs 11.0. With only the radiative loss of a perfect absorber with that gap, a film's efficiency would be 17.9%. That is as uncertain as the absorption near the edge.", "The shift exceeds the gap that it corrects, so the strength of the absorption near the edge is uncertain. Where that absorption is strong, the index is uncertain too, even at long wavelengths. In a magnet one shift for all transitions is crude, and those within an ion's own shell, which colour many such crystals, are missing. Local fields, which are strong in a molecule or a molecular ion, would lower the index most along its bonds, and can halve the birefringence.", "The remaining notes are on the crystal's structure and ground state.", "Another structure of this formula, one built by analogy with a form of CuSeO₄, in space group Pnma, lies 8 meV per atom below the crystal.", "Without a U, the gap in r²SCAN of a compound with moments on an open d shell can be several times too narrow."]}, "run_times": {"this_property": ["HSE06 single point with band energies (24 atoms, 24 k-points, bands at 8 k-points, spin-polarised): 59 s on 16 vCPUs (AMD EPYC).", "r²SCAN single point with independent-particle optics (24 atoms, 112 k-points, 195 bands, k·p interpolation between the k-points, spin-polarised): 1.7 min on 16 vCPUs (AMD EPYC).", "r²SCAN single point with independent-particle optics (24 atoms, 112 k-points, 1 k-point for the optics, 32 empty bands, spin-polarised): 42 s on 16 vCPUs (AMD EPYC).", "Together these used 54 vCPU-minutes."]}}